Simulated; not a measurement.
{"formula": "Ba2Sr6PdPt", "space_group": "Fm-3m", "property": "electric field gradients and quadrupole couplings", "method": {"name": "r²SCAN", "program": "dft", "known_error": "In our tests on 74 crystals, none a known magnet or with a U, 83 quadrupole couplings lay typically 10% from the measured ones, but small ones can be far off, and in four salts with nearly degenerate d orbitals Fe's Mössbauer splittings were mostly 1.6 to 3 times too large."}, "notes": ["The gradients are for atoms at rest. Vzz is the tensor's principal value of largest size. A coupling is the size of eQVzz/h, for the isotope's tabulated quadrupole moment Q (Stone, IAEA, INDC(NDS)-0833, 2021).", "Spin–orbit coupling is left out, which can move the gradients at and beside Pt. In our tests it moved some heavy elements' by next to nothing, and Bi's in Bi₂Se₃ by over half.", "The gradients are those of the magnetic state, whose order, uneven filling of the orbitals or slight distortion can give a site a gradient or an asymmetry that the structure's symmetry forbids. Where it makes a site's atoms differ, the largest is given. An NQR line leaves out the hyperfine field of that order, which would split it."], "caution": "The crystal's structure or ground state is in some doubt; see the notes after the results.", "structure": {"cell": {"a": 12.258}, "sites": [["Ba", "8c", 0.25, 0.25, 0.25], ["Sr", "24e", 0.2524, 0, 0], ["Pd", "4a", 0, 0, 0], ["Pt", "4b", 0.5, 0.5, 0.5]], "relaxed_in": "r²SCAN", "starting_structure": "a calculated one from the Alexandria database"}, "values": {"sites": {"Ba": {"Vzz_1e21_V_per_m2": 0.0}, "Sr": {"Vzz_1e21_V_per_m2": -8.03, "asymmetry": 0.0, "Vzz_axis": "along ⟨100⟩ (along its bonds to Pd and Pt)", "isotope": "87Sr", "quadrupole_coupling_size_MHz": 59.2, "highest_NQR_line_MHz": 9.87}, "Pd": {"Vzz_1e21_V_per_m2": 0.0}, "Pt": {"Vzz_1e21_V_per_m2": 0.0}}}, "ground_state": {"method": "r²SCAN", "program": "dft", "energy_above_hull_meV_per_atom": 31, "magnetic_order": "ferromagnetic"}, "notes_on_the_results": {"notes": ["Among the atoms of Sr, Vzz lies along 3 different directions.", "The remaining notes are on the crystal's structure and ground state.", "DFT often gives a metal weak moments that the real one lacks, so this one's may not be real."]}, "run_times": {"this_property": ["r²SCAN single point with electric field gradients, 2 runs (10 atoms, spin-polarised): 27 s (432 k-points) and 51 s (1,024 k-points) on 16 vCPUs (AMD EPYC)."]}}